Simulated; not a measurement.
{"formula": "Rb3Ac3PuO8", "space_group": "R-3m", "property": "orbital make-up of the electronic states", "method": {"name": "r²SCAN+U (U = 1 eV on Pu), with Löwdin's projections of the states", "program": "dft", "known_error": "We haven't tested it with a U on an f shell, and without a U another choice of orbitals often changes a share by 10 to 60% of itself, and typically moves a centre by 0.1 eV, or by 0.3 for an early metal's d and 0.7 for a metal's p."}, "notes": ["The DFT code projects the states on free atoms' orbitals, made orthogonal by Löwdin's method, and our own script averages over energy, so counts and shares are approximate.", "A shell's centre is the mean energy of the middle 80% of its filled states, over all its element's atoms, and its marks are the means around their 10% and 90% points. Its count includes its share of the bonds, so a formally empty shell has one too.", "What a shell has below the lowest energy that is counted, as in the 2s bands of N, O and F, is left out, so its count can be short.", "Energies are from the valence-band top, and states are counted down to −12 eV, or −17 for Rb 4p. A shell may have gaps between its marks, so its centre is a mean and needn't be a level. Weight in a distant band can pull a mark far out, and the centre too.", "The U lowers the filled states of the shell that it acts on and raises the empty ones, so these figures depend on its size.", "In reality the 5f states of Pu are much changed by spin–orbit coupling and by correlation, which are left out, so their figures are only a rough guide.", "The shares of the highest filled and the lowest empty state are means over any states that are degenerate with them. Those within 0.3 eV can differ, since a flatter band nearby can outweigh that state.", "The rest of the states lies in shells that aren't named, such as most elements' outer s, or in no orbital, as between the atoms. Most metals' empty p shells aren't projected on, so their neighbours' counts and shares take in part of that weight.", "The d shells of Ac and Pu are wide enough to take in part of the neighbours' states, so their weight in the filled states can be too high.", "The f shell of Ac is empty in the free atom, so its count is mixed in from other states, and its weight in the filled states depends much on the projection.", "These states are calculated without spin–orbit coupling, which would split Rb 4p.", "The remaining notes are on the crystal's structure and ground state.", "r²SCAN+U can choose the wrong magnetic order, or give one to a crystal that really has none."], "caution": "The crystal's structure or ground state is in some doubt; see the notes after the results.", "structure": {"cell": {"a": 7.593, "c": 19.762}, "sites": [["Rb", "9d", 0.5, 0, 0.5], ["Ac", "9e", 0.5, 0, 0], ["Pu", "3a", 0, 0, 0], ["O", "6c", 0, 0, 0.2713], ["O", "18h", 0.1514, 0.8486, 0.056]], "relaxed_in": "r²SCAN+U (U = 1 eV on Pu)", "starting_structure": "a calculated one from the Alexandria database"}, "values": {"filled_shells": {"Rb 4p": {"electrons_per_atom": 5.9, "centre_eV": -11.05, "lower_mark_eV": -11.4, "upper_mark_eV": -10.9}, "Ac 6d": {"electrons_per_atom": 1.1, "centre_eV": -2.56, "lower_mark_eV": -3.4, "upper_mark_eV": -1.6}, "Ac 5f": {"electrons_per_atom": 0.4, "centre_eV": -1.99, "lower_mark_eV": -3.4, "upper_mark_eV": -1.3}, "Pu 6d": {"electrons_per_atom": 1.4, "centre_eV": -2.84, "lower_mark_eV": -3.7, "upper_mark_eV": -1.9}, "Pu 5f": {"electrons_per_atom": 4.8, "centre_eV": -1.28, "lower_mark_eV": -2.7, "upper_mark_eV": -0.2}, "O 2p": {"electrons_per_atom": 4.8, "centre_eV": -2.14, "lower_mark_eV": -3.2, "upper_mark_eV": -1.3}}, "shares_within_0.3_eV_of_the_valence_band_top_percent": {"Pu 5f": 48, "O 2p": 43, "Ac 6d": 2, "Ac 5f": 2, "the rest": 5}, "shares_within_0.3_eV_of_the_conduction_band_bottom_percent": {"Pu 5f": 86, "O 2p": 7, "Ac 6d": 3, "Ac 5f": 1, "the rest": 3}, "shares_of_the_highest_filled_state_percent": {"O 2p": 50, "Pu 5f": 43, "Ac 5f": 3, "the rest": 4}, "shares_of_the_lowest_empty_state_percent": {"Pu 5f": 85, "Ac 6d": 7, "O 2p": 3, "Ac 5f": 1, "the rest": 4}, "other_spins_edge_below_the_valence_band_top_eV": 1.03, "other_spins_edge_above_the_conduction_band_bottom_eV": 0.63, "top_and_bottom_have_opposite_spins": false}, "ground_state": {"method": "r²SCAN+U", "program": "dft", "energy_above_hull_meV_per_atom": 37, "magnetic_order": "ferromagnetic", "kind_of_order_is_decided_in_this_method": false}, "notes_on_the_results": {"notes": ["The highest energy at which Rb 4p holds most of the states is −10.81 eV, and the next band begins 7.10 eV above that.", "The remaining notes are on the crystal's structure and ground state.", "The ground state's moments on plutonium are the spins alone, without the orbital moments that spin–orbit coupling brings. The real moments on plutonium, and their order, may be quite different, or they may vanish.", "The magnetic order is undecided, since the lowest states are too close to rank with confidence. The spins lie 7.6 Å or more apart and hardly couple, so they would be paramagnetic at all but the lowest temperatures.", "The gap depends on the order: in r²SCAN+U and on the same k-points, another state, with opposed spins and no net moment, has a gap that is 0.05 eV wider.", "The electrons with a U may settle in several states, and this is the lowest that a search found in this cell."]}, "run_times": {"this_property": ["r²SCAN+U single point with density of states (15 atoms, 4×4×4 k-mesh, 9×9×9 k-mesh for the density of states, spin-polarised): 1.7 min on 16 vCPUs (Intel Xeon)."]}}